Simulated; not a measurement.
{"defect": "a vacancy of O", "passivant": "Cl", "place": "1.8 Å into the amorphous La₂O₃ from interface 1, amorphous La₂O₃ under amorphous SiO₂", "stack": "amorphous La₂O₃ on amorphous SiO₂", "series": ["the passivants of one O vacancy (at O45, a vacancy of O) in a stack of amorphous La₂O₃ on amorphous SiO₂, by the passivant"], "model": "The clean cell has 195 atoms and is 11.0 × 11.0 Å in the plane. It repeats 13 Å of amorphous La₂O₃ and 13 Å of amorphous SiO₂, with no vacuum. The periodic stack has 13 Å of amorphous La₂O₃ and 13 Å of amorphous SiO₂, with two abrupt interfaces and no hydrogen. Both glasses were melted and quenched together, with walls to keep their cations from mixing, on the learned potential NEP89, and then annealed on the learned potential PET-MAD, while a restraint kept the layers from polarising along the normal. This one was chosen from 8 that r²SCAN relaxed, by their energies, gaps, built-in fields and odd coordinations. r²SCAN aged it by keeping whichever of 280 local disturbances lowered it, and relaxed its atoms and its period at a fixed area. It is one model of many possible local structures.", "method": "Plane-wave PAW DFT in our DFT code, with waves that fade out about a cutoff of 510 eV and end at 561, the one k-point (¼, ¼, ¼) and 0.01 eV of Gaussian smearing. The meta-GGA r²SCAN and the screened hybrid HSE06 each relaxed all the atoms, at a fixed lattice. The learned potential PET-MAD, which knows no charge, relaxed 40 starts of the bare defect and 44 with the passivant, and proposed their forms. Rough neutral single points, and then the relaxed states' orbitals, suggested which charges could be stable with the Fermi level between about -0.2 and 5.0 eV on HSE06's scale below. No charge past ±4 was tried, nor past ±2 in a cell that differs from the clean one only by an O atom or an added H. r²SCAN relaxed the likeliest forms, and any that were built by rule, with the charge +2, +1, 0 or −1 when bare and +3, +2, +1, 0 or −1 with the passivant. In each charge that the bare defect or the passivated one held, it also relaxed any new form among the lowest two that another learned potential found from those forms and 32 or more distortions. For the bare and the passivated defect that search had two rounds, whose starts and forms are counted together, repeats included. The second had more and other distortions, and handed up to twice as many forms to r²SCAN. In the end, in the model of the images, one Gaussian and its dipole were replaced, unless that gave a lower energy, by three Gaussian charges of either sign, at the defect's centre and 4 Å above and below it, which add up to its own and are fitted to the far atoms' potential. The forms were then ranked again. HSE06 relaxed the lowest of them, and further starts. Each charge's lowest state was then solved again with a free spin and a search for lower electronic states. A charge counts only if it stays at the defect, and its periodic images are removed by this study's own solution of Komsa and Pasquarello's model for layered dielectrics. The single points are only of the charges that HSE06 holds. So small a cell can't show a shallow level. A layer's band edges are calculated apart, in the same functional on a k-mesh, and lined up by the potential at its inner atoms. They are the bulk material's, and lack a thin layer's confinement, though a monolayer's are those of the lone sheet. A crystal's have r²SCAN's shift from spin–orbit coupling, which nothing else has, and a glass's lie in the tails of its bands. No energy has vibrations or temperature.", "known_errors": "Against 10 measured activation energies of H₂'s reaction with dangling bonds and of the H's loss, with zero-point terms, HSE06 was 0.35 eV off on average (16% of their size). That missed our marks, but beat predicting no change between like cases. The others' mean misses were: HISS 0.36 eV (17%), r²SCAN 0.39 eV (18%). At the Si and Ge of a channel, its barriers counted from H₂ in the gas were on average 0.33 eV too low (21%), and its energies to free an H atom 0.48 eV too high (18%). Some of the measured barriers count from H₂ dissolved in the oxide, which could move that first error by 0.1 eV (6%) either way. Those are all in Si, SiGe, SiC or SiO₂, and no other material's, passivant's or step's energy was checked. r²SCAN's anharmonic X–H stretches were on average 2.6% from 12 measured ones, some of them on free surfaces. That failed our check, as it did no better between like cases than predicting no change. Against 10 measured levels of dangling bonds at Si and SiC under SiO₂, HSE06 was 0.58 eV off on average (28% of the gap). That failed our check, as it did no better between like cases than predicting no change. On Si its +1/0 levels were on average 0.31 eV too low (28%), and its 0/−1 levels 0.13 eV too high (12%). On SiC those of a C adatom over a second-layer C, which may not be the measured centre, were 2.01 eV too high (62%). Against 46 measured levels of main-group defects in bulk crystals, placed in the middle of such stacks' channels, HSE06 gave a value for 43, and was 0.13 eV off on average (7% of the gap). That missed our marks, but beat predicting no change between like cases. Against 24 measured levels of transition metals placed likewise, HSE06 was 0.18 eV off on average (13% of the gap). That passed our check. Against 9 measured levels in insulators, which are less surely assigned, HSE06 gave a value for 7, and was 0.54 eV off on average (8% of the insulator's calculated gap), mostly too low. That missed our marks, but beat predicting no change between like cases. Against 36 measured valence offsets at insulators, HSE06 was 0.73 eV off on average (36% of their size), mostly too low. That missed our marks, but beat predicting no change between like cases. HSE06's isotropic hyperfine couplings were a median of 22% from 9 measured ones. That missed our marks, but beat predicting no change between like cases. A 4×4 k-mesh moved r²SCAN's formation energies of seven defects by up to 0.03 eV (about 1%) in a stack on Si that is 12 Å wide, and a Si vacancy's by 0.18 eV (about 5%) in one of 11 Å. The search for forms had one round unless the method says two, and it can miss a lower one, above all in a glass. After one round, a harder search put some charge over 0.1 eV lower in r²SCAN in 18 of 70 random defects, by 0.55 eV on average (19% of those formation energies) and up to 1.3. After two, a third round did so in 8 of 50 others, by 0.47 eV on average (23% of those formation energies) and up to 1.0. A state with fewer than two unpaired electrons had our DFT code's light search for lower electronic states, and its standard one lowered none of 180 such states. In 139 defects, VASP's r²SCAN levels on the same structures differed by 0.02 eV on average (0.8% of the first layer's HSE06 gap). In 73 cases drawn at random, a wider search from another seed found a passivated form over 0.1 eV lower in r²SCAN for 21, by up to 3.44 eV (74% of its binding energy). In 69 cases, VASP's r²SCAN binding energy on the same structures differed by 0.03 eV on average (0.5%).", "notes": ["Where a charge has rebonded, that goes into its binding and reaction energies too.", "Bare: In r²SCAN the search found a lower electronic state for charge 0, whose energy is given without a relaxation of its own.", "Bare: In HSE06's charge +2 every held start rebonded, so that the defect left the site at which it was made, or spread into the glass. A level to a charge that stayed includes that rearrangement, which needn't be undone when the carrier returns.", "Bare: In r²SCAN charge +1 lies 0.52 eV lower, by its relaxation alone, once the defect has moved to a site nearby, which isn't counted here.", "Bare: In charge +2 and 0 the atoms ended in different forms in HSE06 and r²SCAN, so part of their difference is one of structure.", "Bare: No vacancy was annealed. An ionic glass can close up around an ionised one, so charge +2 may reach lower forms, which would raise its levels. In two bulk cells of amorphous IGZO, anneals gained 0.5 to 0.9 eV, though much of that may have been the glass's own ageing.", "Bare: A level within about 1 eV of an edge of amorphous La₂O₃ may be that of a carrier which the glass traps by itself, beside the defect.", "With the passivant: In r²SCAN the search found a lower electronic state for charge −1, whose energy is given without a relaxation of its own.", "With the passivant: In charge −1 the atoms ended in different forms in HSE06 and r²SCAN, so part of their difference is one of structure.", "With the passivant: In HSE06's charge +1 and −1 the stack has rebonded well beyond the defect, and an atom over 5 Å away has moved by over 1 Å. Its energy and levels include that rearrangement.", "With the passivant: A level within about 1 eV of an edge of amorphous La₂O₃ may be that of a carrier which the glass traps by itself, beside the defect.", "Bare: In HSE06's charge +2 the atoms that have moved or rebonded reach nearly or right across the cell, so that form may need its own periodic images. "], "conventions": "Edges, levels and orbitals count from each functional's own valence edge of amorphous La₂O₃, where that layer comes nearest to the bare defect. A built-in field makes that edge vary with depth, which moves any energy that changes the charge. A binding energy is what it takes to remove the passivant, and a reaction energy is negative where passivation gives energy off. An energy at an edge or at mid-gap has the Fermi level there in amorphous La₂O₃, and each defect in its lowest held charge. Atoms keep their numbers in the clean stack, added ones follow those, and z runs across the layers. Each near atom is at its periodic image nearest the defect, so a bond may cross the cell's edge. An IAO charge is an atom's charge in our DFT code's intrinsic atomic orbitals.", "band_edges_eV": {"HSE06": {"amorphous La₂O₃": {"valence": 0.0, "conduction": 4.72}, "amorphous SiO₂": {"valence": -2.08, "conduction": 5.39}}, "HISS": {"amorphous La₂O₃": {"valence": 0.0, "conduction": 5.35}, "amorphous SiO₂": {"valence": -2.36, "conduction": 6.18}}, "TASK": {"amorphous La₂O₃": {"valence": 0.0, "conduction": 4.85}, "amorphous SiO₂": {"valence": -2.14, "conduction": 6.35}}, "r²SCAN": {"amorphous La₂O₃": {"valence": 0.0, "conduction": 3.73}, "amorphous SiO₂": {"valence": -1.87, "conduction": 4.49}}}, "binding_energy_eV": {"against a free Cl atom": {"with both in charge +1": {"HSE06": 5.51, "HISS": 5.67, "r²SCAN": 5.76}, "with both in charge 0": {"HSE06": 5.21, "HISS": 5.35, "r²SCAN": 5.56}, "at the valence edge": {"HSE06": 1.15, "HISS": 0.78, "r²SCAN": 2.16}, "at mid-gap": {"HSE06": 3.51, "HISS": 3.46, "r²SCAN": 4.03}, "at the conduction edge": {"HSE06": 5.43, "HISS": 5.65, "r²SCAN": 5.56}}}, "reaction_energy_at_mid-gap_eV": {"exchanging atoms with Cl₂ molecules": {"HSE06": -2.2, "HISS": -2.25, "r²SCAN": -2.73}, "from HCl, giving off 1/2 H₂": {"HSE06": -1.22, "HISS": -1.23, "r²SCAN": -1.76}}, "effect on the gap of amorphous La₂O₃": {"bare, it has a deep level in the gap, with a charge that has rebonded; with the passivant, it has a deep level in the gap": ["HSE06", "HISS", "TASK", "r²SCAN"]}, "lowest_held_charges_as_the_Fermi_level_rises_through_that_gap": {"bare": {"HSE06": ["+2", "0"], "HISS": ["+2", "0"], "TASK": ["+2", "0"], "r²SCAN": ["+2", "0"]}, "passivated": {"HSE06": ["+1", "0", "−1"], "HISS": ["+1", "0", "−1"], "TASK": ["+1", "0", "−1"], "r²SCAN": ["+1", "0"]}}, "charge_transition_levels_eV": {"bare": {"+2/+1, which are never the lowest together in HSE06": {"HSE06": 4.37, "HISS": 4.89, "TASK": 4.23, "r²SCAN": 3.6}, "+2/0": {"HSE06": 4.25, "HISS": 4.78, "TASK": 4.13, "r²SCAN": 3.52}, "+1/0, which are never the lowest together in HSE06": {"HSE06": 4.13, "HISS": 4.67, "TASK": 4.03, "r²SCAN": 3.43}}, "passivated": {"+1/0": {"HSE06": 4.43, "HISS": 4.99, "TASK": 4.0, "r²SCAN": 3.63}, "0/−1": {"HSE06": 4.51, "HISS": 5.06, "TASK": 4.65, "r²SCAN": 3.95}}}, "agreement_of_the_functionals": {"spread_of_the_binding_energy_at_mid-gap": "0.57 eV, or 16% of HSE06's binding energy", "all_give_the_reaction_with_the_elements_one_sign": true}, "bare_at_mid-gap_in_HSE06": [{"charge": "+2", "net_spin_moment_mu_B": 0, "atoms": [{"atom": "La36", "bonds_angstrom": {"O126": 2.27, "O157": 2.449, "O151": 2.453, "O181": 2.56, "O54": 2.633, "O70": 2.634, "O60": 2.756}, "iao_charge": 1.24, "iao_charge_in_the_clean_stack": 1.21}, {"atom": "La24", "bonds_angstrom": {"O48": 2.365, "O142": 2.369, "O131": 2.397, "O126": 2.473, "O187": 2.656, "O181": 2.816, "O62": 2.985}, "iao_charge": 1.2, "iao_charge_in_the_clean_stack": 1.19}, {"atom": "La34", "bonds_angstrom": {"O89": 2.323, "O190": 2.393, "O62": 2.475, "O63": 2.482, "O126": 2.491, "O64": 2.853}, "iao_charge": 1.19, "iao_charge_in_the_clean_stack": 1.2}, {"atom": "La31", "bonds_angstrom": {"O85": 2.272, "O142": 2.31, "O79": 2.503, "O158": 2.534, "O70": 2.747}, "iao_charge": 1.22, "iao_charge_in_the_clean_stack": 1.21}, {"atom": "La1", "bonds_angstrom": {"O70": 2.239, "O167": 2.293, "O64": 2.374, "O157": 2.432, "O84": 2.55}, "iao_charge": 1.15, "iao_charge_in_the_clean_stack": 1.08}, {"atom": "O126", "bonds_angstrom": {"La36": 2.27, "La24": 2.473, "La34": 2.491}, "bond_angles_degrees": [102.5, 106.9, 141.1], "iao_charge": -0.76, "iao_charge_in_the_clean_stack": -0.71}, {"atom": "La8", "bonds_angstrom": {"O132": 2.296, "O153": 2.323, "O81": 2.436, "O66": 2.443, "O178": 2.608, "O56": 2.837}, "iao_charge": 1.09, "iao_charge_in_the_clean_stack": 1.1}, {"atom": "O168", "bonds_angstrom": {"La12": 2.308, "La3": 2.407, "La11": 2.587}, "bond_angles_degrees": [94.4, 111.0, 135.4], "iao_charge": -0.77, "iao_charge_in_the_clean_stack": -0.77}], "distances_across_the_defect_angstrom": {"La36–La24": 3.7, "La24–La34": 3.99, "La24–La31": 4.15, "La36–La31": 4.2, "La36–La34": 4.49, "La34–La31": 4.67}, "new_bonds_angstrom": {"La2–O160": 2.95, "La8–O81": 2.44, "La14–O56": 2.9, "La14–O176": 3.14, "La18–O55": 2.99, "La20–O73": 2.57, "La24–O126": 2.47, "La31–O79": 2.5, "La34–O62": 2.48, "La36–O126": 2.27}, "broken_bonds_angstrom": {"La1–O126": 3.58, "La8–O168": 3.29, "La10–O81": 3.44, "La14–O79": 4.09, "La20–O126": 5.47, "La27–O55": 3.59, "La31–O126": 3.28, "La33–O81": 3.45}, "largest_move_of_a_host_atom_angstrom": {"within 5 Å": 2.99, "beyond": 1.14}, "included_correction_for_periodic_images_eV": 0.04}], "passivated_in_HSE06": [{"charge": "+1", "net_spin_moment_mu_B": 0, "atoms": [{"atom": "Cl196", "bonds_angstrom": {"La36": 2.905, "La34": 3.036, "La24": 3.142}, "bond_angles_degrees": [92.8, 100.1, 117.5], "iao_charge": -0.35}, {"atom": "La8", "bonds_angstrom": {"O132": 2.294, "O66": 2.331, "O153": 2.345, "O178": 2.37, "O81": 2.637, "O56": 2.85}, "iao_charge": 1.07, "iao_charge_in_the_clean_stack": 1.1}, {"atom": "O168", "bonds_angstrom": {"La34": 2.384, "La19": 2.454, "La12": 2.471, "La3": 2.589}, "bond_angles_degrees": [88.7, 100.3, 109.6, 110.5, 111.4, 131.0], "iao_charge": -0.74, "iao_charge_in_the_clean_stack": -0.77}, {"atom": "O195", "bonds_angstrom": {"La16": 2.362, "La3": 2.582, "La18": 2.586, "La22": 2.737}, "bond_angles_degrees": [92.8, 96.0, 96.7, 102.9, 126.6, 132.6], "iao_charge": -0.8, "iao_charge_in_the_clean_stack": -0.72}, {"atom": "La10", "bonds_angstrom": {"O56": 2.308, "O86": 2.323, "O87": 2.362, "O75": 2.383, "O178": 2.43, "O81": 2.685}, "iao_charge": 1.03, "iao_charge_in_the_clean_stack": 1.1}, {"atom": "La11", "bonds_angstrom": {"O88": 2.274, "O73": 2.318, "O132": 2.328, "O184": 2.339, "O58": 2.93, "O41": 3.095}, "iao_charge": 1.08, "iao_charge_in_the_clean_stack": 1.02}, {"atom": "La13", "bonds_angstrom": {"O55": 2.347, "O66": 2.403, "O39": 2.431, "O128": 2.606, "O132": 2.658, "O76": 2.753, "O176": 2.803}, "iao_charge": 1.19, "iao_charge_in_the_clean_stack": 1.2}, {"atom": "O41", "bonds_angstrom": {"La2": 2.236, "La23": 2.338, "La33": 2.771, "La11": 3.095}, "bond_angles_degrees": [71.5, 85.3, 93.5, 98.4, 118.6, 155.1], "iao_charge": -0.72, "iao_charge_in_the_clean_stack": -0.7}], "new_bonds_angstrom": {"La7–O166": 2.91, "La8–O81": 2.64, "La11–O41": 3.09, "La12–O126": 2.64, "La13–O76": 2.75, "La13–O176": 2.8, "La18–O195": 2.59, "La19–O168": 2.45, "La19–O190": 2.71, "La20–O73": 2.62, "La23–O142": 2.57, "La24–O177": 2.42, "La24–Cl196": 3.14, "La25–O64": 2.72, "La31–O134": 2.48, "La34–O62": 2.65, "La34–O168": 2.38, "La34–Cl196": 3.04, "La36–Cl196": 2.9}, "broken_bonds_angstrom": {"La8–O168": 4.14, "La8–O195": 4.02, "La10–O195": 4.51, "La11–O168": 4.08, "La13–O41": 3.41, "La19–O131": 3.69, "La19–O177": 3.84, "La20–O178": 3.3, "La23–O81": 3.21, "La24–O142": 4.61, "La27–O55": 3.66, "La28–O177": 3.17, "La31–O142": 3.16, "La34–O64": 4.65, "La34–O126": 4.8}, "largest_move_of_a_host_atom_angstrom": {"within 5 Å": 1.47, "beyond": 1.17}, "included_correction_for_periodic_images_eV": 0.01, "near_atoms_angstrom": {"Cl196": [0.31, 0.08, 0.12], "La24": [-2.52, -1.26, 0.28], "La34": [-0.84, 2.89, 0.24], "La36": [1.52, -0.98, 2.54], "O62": [-2.88, 1.21, 0.5], "O89": [0.57, 2.87, -1.57], "O142": [1.29, -2.5, -2.01], "O131": [-2.41, -1.53, -1.95], "O70": [3.4, -0.53, 1.02], "O181": [-0.84, -1.94, 2.96], "La31": [3.42, -0.21, -1.54], "O48": [-1.64, -3.43, 0.43], "O54": [1.4, -3.28, 1.42], "O63": [-1.17, 2.48, 2.71], "La27": [-0.55, -2.06, -3.3], "La3": [-1.1, 2.19, -3.16], "O126": [3.78, 2.0, -0.69], "O168": [-2.46, 3.51, -1.4], "O153": [-0.78, -4.56, -2.52], "La12": [-4.61, 2.4, -0.9], "O178": [0.14, 3.38, -4.52], "La19": [-2.62, -5.08, -0.96], "La23": [2.85, -3.63, -3.71], "O195": [-3.13, 2.17, -4.75], "O66": [-1.15, -3.29, -5.38], "O55": [-3.68, -1.38, -5.08], "La16": [-2.27, 0.36, -6.01], "O184": [-4.43, -4.24, -2.37], "O88": [5.34, 3.3, -2.84], "O87": [0.07, 1.09, -6.88], "La18": [5.39, 1.51, -4.41], "La8": [-0.89, -5.49, -4.67], "O73": [3.57, 5.08, -4.31], "La10": [0.64, 3.39, -6.9], "O41": [4.5, -3.38, -5.34], "O76": [-1.79, -1.21, -7.64], "La13": [-3.28, -3.21, -6.48], "O81": [1.31, -5.14, -6.08], "O132": [-3.14, -5.5, -5.12], "La11": [-5.14, 5.2, -3.97], "La2": [4.16, -1.92, -7.0], "La22": [-3.57, 3.86, -6.86], "O56": [-1.36, 4.48, -7.28], "O58": [5.23, 3.29, -6.1], "O75": [2.82, 3.41, -7.85], "La33": [3.76, 5.31, -6.68], "O39": [-4.79, -2.18, -8.08], "O86": [0.44, 3.31, -9.21], "O128": [-4.91, -5.09, -7.26], "O176": [-2.49, -3.88, -9.08]}}, {"charge": "0", "net_spin_moment_mu_B": 1, "atoms": [{"atom": "Cl196", "bonds_angstrom": {"La24": 2.959, "La31": 3.008, "La34": 3.05, "La36": 3.103}, "bond_angles_degrees": [84.8, 89.9, 95.3, 100.4, 126.7, 137.4], "iao_charge": -0.3}, {"atom": "La36", "bonds_angstrom": {"O151": 2.378, "O157": 2.413, "O70": 2.512, "O54": 2.584, "O181": 2.605, "O60": 2.764, "Cl196": 3.103}, "iao_charge": 1.05, "iao_charge_in_the_clean_stack": 1.21}, {"atom": "La8", "bonds_angstrom": {"O132": 2.297, "O153": 2.323, "O66": 2.326, "O178": 2.65, "O81": 2.713, "O56": 2.75, "O195": 2.994}, "iao_charge": 1.09, "iao_charge_in_the_clean_stack": 1.1}, {"atom": "O168", "bonds_angstrom": {"La12": 2.342, "La19": 2.492, "La3": 2.623, "La11": 2.742}, "bond_angles_degrees": [87.8, 94.0, 103.9, 115.9, 122.3, 128.2], "iao_charge": -0.78, "iao_charge_in_the_clean_stack": -0.77}, {"atom": "La10", "bonds_angstrom": {"O56": 2.344, "O86": 2.356, "O87": 2.375, "O75": 2.399, "O178": 2.513, "O81": 2.615}, "iao_charge": 1.06, "iao_charge_in_the_clean_stack": 1.1}, {"atom": "O195", "bonds_angstrom": {"La3": 2.382, "La16": 2.411, "La22": 2.429, "La8": 2.994}, "bond_angles_degrees": [78.3, 83.2, 98.5, 102.0, 152.6, 159.5], "iao_charge": -0.75, "iao_charge_in_the_clean_stack": -0.72}, {"atom": "La12", "bonds_angstrom": {"O168": 2.342, "O134": 2.404, "O62": 2.405, "O167": 2.42, "O88": 2.428}, "iao_charge": 1.12, "iao_charge_in_the_clean_stack": 1.11}, {"atom": "O74", "bonds_angstrom": {"La25": 2.2, "La4": 2.373, "La19": 2.385}, "bond_angles_degrees": [99.6, 106.9, 136.5], "iao_charge": -0.68, "iao_charge_in_the_clean_stack": -0.71}], "new_bonds_angstrom": {"La7–O166": 2.94, "La8–O81": 2.71, "La13–O76": 2.9, "La13–O176": 2.91, "La19–O168": 2.49, "La23–O142": 2.75, "La24–O177": 2.39, "La24–Cl196": 2.96, "La31–Cl196": 3.01, "La34–Cl196": 3.05, "La36–Cl196": 3.1}, "broken_bonds_angstrom": {"La8–O168": 3.52, "La10–O195": 3.48, "La12–O74": 3.19, "La13–O41": 3.69, "La19–O177": 3.54, "La24–O142": 4.46, "La27–O55": 3.36}, "largest_move_of_a_host_atom_angstrom": {"within 5 Å": 1.24, "beyond": 0.81}, "hirshfeld_spins": {"La36": 0.31, "La1": 0.23, "La34": 0.23}, "hyperfine_couplings_MHz": [{"atom": "La1", "isotope": "La-139", "isotropic": 279.7, "principal_values": [254.4, 257.2, 327.6]}, {"atom": "La36", "isotope": "La-139", "isotropic": 252.3, "principal_values": [227.5, 234.9, 294.6]}, {"atom": "La34", "isotope": "La-139", "isotropic": 148.1, "principal_values": [119.9, 123.9, 200.4]}, {"atom": "Cl196", "isotope": "Cl-35", "isotropic": 8.7, "principal_values": [7.3, 7.6, 11.3]}], "localised_orbitals": [{"eV": 3.79, "spin": "up", "filling": 1.0, "share_on_the_near_atoms": 0.64, "largest_shares": {"La36": 0.27, "La34": 0.19, "La1": 0.18, "O157": 0.06}}], "included_correction_for_periodic_images_eV": -0.01}, {"charge": "−1", "net_spin_moment_mu_B": 0, "atoms": [{"atom": "Cl196", "bonds_angstrom": {"La24": 2.941, "La36": 2.957, "La34": 3.026, "La31": 3.143}, "bond_angles_degrees": [86.1, 99.8, 104.2, 106.7, 119.8, 132.8], "iao_charge": -0.31}, {"atom": "La8", "bonds_angstrom": {"O132": 2.271, "O66": 2.319, "O153": 2.324, "O81": 2.503, "O195": 2.772, "O56": 2.887, "O168": 3.127}, "iao_charge": 1.06, "iao_charge_in_the_clean_stack": 1.1}, {"atom": "O178", "bonds_angstrom": {"La20": 2.442, "La3": 2.455, "La10": 2.538, "La35": 2.662}, "bond_angles_degrees": [87.1, 100.4, 100.9, 106.2, 112.4, 141.3], "iao_charge": -0.76, "iao_charge_in_the_clean_stack": -0.75}, {"atom": "La13", "bonds_angstrom": {"O55": 2.298, "O66": 2.403, "O132": 2.471, "O39": 2.522, "O128": 2.671, "O76": 2.686, "O176": 2.843}, "iao_charge": 1.18, "iao_charge_in_the_clean_stack": 1.2}, {"atom": "O41", "bonds_angstrom": {"La2": 2.165, "La23": 2.359, "La33": 2.416, "La14": 2.629}, "bond_angles_degrees": [94.1, 95.4, 96.0, 101.4, 116.5, 139.5], "iao_charge": -0.63, "iao_charge_in_the_clean_stack": -0.7}, {"atom": "La14", "bonds_angstrom": {"O81": 2.309, "O66": 2.313, "O139": 2.353, "O79": 2.447, "O51": 2.613, "O41": 2.629}, "iao_charge": 1.09, "iao_charge_in_the_clean_stack": 1.11}, {"atom": "O76", "bonds_angstrom": {"La6": 2.307, "La16": 2.308, "La32": 2.568, "La13": 2.686}, "bond_angles_degrees": [92.8, 98.0, 100.3, 104.9, 106.3, 149.3], "iao_charge": -0.69, "iao_charge_in_the_clean_stack": -0.69}, {"atom": "La19", "bonds_angstrom": {"O184": 2.325, "O74": 2.389, "O168": 2.397, "O153": 2.417, "O48": 2.446, "O131": 2.735}, "iao_charge": 1.1, "iao_charge_in_the_clean_stack": 1.16}], "new_bonds_angstrom": {"La3–O134": 3.09, "La8–O81": 2.5, "La13–O76": 2.69, "La13–O176": 2.84, "La14–O41": 2.63, "La19–O168": 2.4, "La23–O142": 2.65, "La24–O177": 2.42, "La24–Cl196": 2.94, "La31–Cl196": 3.14, "La34–O62": 2.46, "La34–Cl196": 3.03, "La35–O178": 2.66, "La36–Cl196": 2.96}, "broken_bonds_angstrom": {"La8–O178": 3.27, "La13–O41": 4.45, "La14–O76": 3.58, "La19–O177": 3.25, "La23–O81": 3.33, "La24–O62": 3.98, "La24–O142": 4.42, "La27–O55": 3.4, "La28–O177": 3.23}, "largest_move_of_a_host_atom_angstrom": {"within 5 Å": 1.33, "beyond": 1.15}, "hirshfeld_spins": {"La31": -0.1, "La15": 0.1, "La24": 0.08, "La7": 0.06}, "localised_orbitals": [{"eV": 3.83, "spin": "up", "filling": 1.0, "share_on_the_near_atoms": 0.29, "largest_shares": {"La7": 0.12, "La15": 0.11, "La12": 0.11, "La24": 0.11}}, {"eV": 3.91, "spin": "down", "filling": 1.0, "share_on_the_near_atoms": 0.28, "largest_shares": {"La12": 0.14, "La31": 0.1, "La1": 0.1, "La28": 0.09}}], "included_correction_for_periodic_images_eV": 0.01}], "higher_forms_with_the_passivant": {"charge +1": {"r²SCAN": [{"eV_higher": 0.24, "net_spin_moment_mu_B": 0, "new_bonds_angstrom": {"La7–O166": 3.03, "La8–O81": 2.71, "La13–O76": 2.85, "La13–O176": 2.86, "La23–O142": 2.84, "La24–O177": 2.4, "La24–Cl196": 3.0, "La31–Cl196": 3.05, "La34–Cl196": 3.03, "La36–Cl196": 2.98}, "broken_bonds_angstrom": {"La8–O168": 3.44, "La13–O41": 3.6, "La19–O177": 3.57, "La24–O142": 4.35, "La27–O55": 3.23, "La28–O177": 3.18, "La34–O62": 4.13}}, {"eV_higher": 0.58, "net_spin_moment_mu_B": 0, "new_bonds_angstrom": {"La1–Cl196": 3.28, "La8–O81": 2.97, "La24–Cl196": 2.96, "La31–Cl196": 3.13, "La34–Cl196": 2.84, "La36–Cl196": 2.78}, "broken_bonds_angstrom": {"La8–O168": 3.27, "La19–O177": 3.26, "La34–O126": 4.04}}, {"eV_higher": 0.64, "net_spin_moment_mu_B": 0, "new_bonds_angstrom": {"La24–Cl196": 2.88, "La31–Cl196": 3.21, "La34–Cl196": 2.85, "La36–Cl196": 2.77}, "broken_bonds_angstrom": {"La8–O168": 3.19, "La19–O177": 3.21, "La24–O181": 3.43, "La34–O62": 3.97}}]}, "charge 0": {"HSE06": [{"eV_higher": 0.11, "net_spin_moment_mu_B": 1, "new_bonds_angstrom": {"La8–O81": 2.69, "La13–O76": 2.88, "La13–O176": 2.89, "La19–O168": 2.47, "La23–O142": 2.78, "La24–O177": 2.41, "La24–Cl196": 2.98, "La31–Cl196": 3.08, "La34–Cl196": 3.03, "La36–Cl196": 2.94}, "broken_bonds_angstrom": {"La8–O168": 3.4, "La12–O74": 3.31, "La13–O41": 3.74, "La14–O76": 3.38, "La19–O177": 3.5, "La23–O81": 3.17, "La24–O142": 4.39, "La27–O55": 3.24}}], "r²SCAN": [{"eV_higher": 0.12, "net_spin_moment_mu_B": 1, "new_bonds_angstrom": {"La7–O166": 3.0, "La8–O81": 2.69, "La13–O76": 2.84, "La13–O176": 2.89, "La23–O142": 2.73, "La24–O177": 2.43, "La24–Cl196": 2.96, "La31–Cl196": 3.05, "La34–Cl196": 3.04, "La35–O178": 3.1, "La36–Cl196": 2.98}, "broken_bonds_angstrom": {"La8–O168": 3.3, "La12–O74": 3.25, "La13–O41": 3.68, "La14–O76": 3.35, "La19–O177": 3.47, "La24–O142": 4.41, "La27–O55": 3.32, "La34–O62": 4.03}}, {"eV_higher": 0.28, "net_spin_moment_mu_B": 1, "new_bonds_angstrom": {"La1–Cl196": 3.36, "La24–Cl196": 2.94, "La31–Cl196": 3.13, "La34–Cl196": 2.84, "La36–Cl196": 2.78}, "broken_bonds_angstrom": {"La24–O62": 3.23, "La34–O126": 3.92}}]}, "charge −1": {"HSE06": [{"eV_higher": 0.14, "net_spin_moment_mu_B": 0, "new_bonds_angstrom": {"La1–Cl196": 3.42, "La19–O168": 2.64, "La24–Cl196": 2.92, "La31–Cl196": 3.16, "La34–O62": 2.33, "La34–Cl196": 2.85, "La36–Cl196": 2.8}, "broken_bonds_angstrom": {"La24–O62": 3.56, "La34–O126": 3.87}}], "r²SCAN": [{"eV_higher": 0.08, "net_spin_moment_mu_B": 0, "new_bonds_angstrom": {"La1–Cl196": 3.42, "La24–Cl196": 2.93, "La31–Cl196": 3.16, "La34–Cl196": 2.85, "La36–Cl196": 2.79}, "broken_bonds_angstrom": {"La24–O62": 3.39, "La24–O181": 3.35, "La34–O126": 3.82}}]}}, "charges_tried_and_not_held_with_the_passivant": {"r²SCAN": {"+3": "a hole lay in the stack's own filled states, wholly or in part", "+2": "the charge or a change of bonds went elsewhere in the stack"}}, "run_times": ["r²SCAN relaxation in our DFT code, 16 runs (194 to 195 atoms): 83 to 1,485 s each on 16 vCPUs (AMD EPYC, AMD EPYC 9755, Intel Xeon, Intel Xeon 6975P-C, Intel Xeon Platinum 8488C).", "search of the defect's forms with the learned potential PET-MAD, 4 runs (194 to 195 atoms): 210 to 297 s each on 16 vCPUs (AMD EPYC, Intel Xeon).", "r²SCAN single point with a search for lower states in our DFT code, 4 runs (194 to 195 atoms): 114 to 1,435 s each on 16 vCPUs (AMD EPYC, AMD EPYC 9755).", "r²SCAN rough single points on the proposed forms in our DFT code, 5 runs (194 to 195 atoms): 70 to 279 s each on 16 vCPUs (AMD EPYC 9755, Intel Xeon).", "relaxations with a learned potential, and not DFT, 12 runs (194 to 195 atoms): 6 to 27 s each on one shared H100.", "HSE06 relaxation in our DFT code, 8 runs (194 to 195 atoms): 438 to 4,666 s each on 16 vCPUs (AMD EPYC, AMD EPYC 9755, Intel Xeon).", "HSE06 single point with a search for lower states in our DFT code (195 atoms): 28 s on one H200.", "HSE06 single point with a search for lower states in our DFT code, 3 runs (194 atoms): 490 to 1,135 s each on 32 vCPUs (AMD EPYC, Intel Xeon).", "r²SCAN relaxation in our DFT code, 25 runs (195 atoms): 11 to 38 s each on one H100.", "r²SCAN single point with a search for lower states in our DFT code, 3 runs (195 atoms): 12 to 31 s each on one H100.", "HSE06 relaxation in our DFT code, 5 runs (195 atoms): 19 to 37 s each on one H100.", "HSE06 single point with a search for lower states in our DFT code, 3 runs (195 atoms): 31 to 122 s each on one H100.", "HISS single point with a search for lower states in our DFT code, 3 runs (194 atoms): 544 to 1,675 s each on 32 vCPUs (AMD EPYC, Intel Xeon).", "HISS single point with a search for lower states in our DFT code (195 atoms): 43 s on one H200.", "TASK single point with a search for lower states in our DFT code, 4 runs (194 to 195 atoms): 116 to 3,155 s each on 16 vCPUs (AMD EPYC, Intel Xeon).", "HISS single point with a search for lower states in our DFT code, 3 runs (195 atoms): 43 to 122 s each on one H100.", "TASK single point with a search for lower states in our DFT code, 3 runs (195 atoms): 12 to 31 s each on one H100."]}